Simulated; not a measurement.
{"formula": "Rb3IrF6", "space_group": "C2/m", "property": "orbital make-up of the electronic states", "method": {"name": "r²SCAN, with Löwdin's projections of the states", "program": "our DFT code", "known_error": "In our tests on 61 crystals, our DFT code and VASP agreed within 0.05 eV on a centre and 1 point on a share nine times in ten, but another choice of orbitals often changes a share by 10 to 60% of itself, and typically moves a centre by 0.1 eV, or by 0.3 for an early metal's d and 0.7 for a metal's p."}, "notes": ["Our DFT code projects the states on free atoms' orbitals, made orthogonal by Löwdin's method, and our own script averages over energy, so counts and shares are approximate.", "A shell's centre is the mean energy of the middle 80% of its filled states, over all its element's atoms, and its marks are the means around their 10% and 90% points. Its count includes its share of the bonds, so a formally empty shell has one too.", "What a shell has below the lowest energy that is counted, as in the 2s bands of N, O and F, is left out, so its count can be short.", "Energies are from the valence-band top, and states are counted down to −12 eV, or −17 for Rb 4p. A shell may have gaps between its marks, so its centre is a mean and needn't be a level. Weight in a distant band can pull a mark far out, and the centre too.", "The shares of the highest filled and the lowest empty state are means over any states that are degenerate with them. Those within 0.3 eV can differ, since a flatter band nearby can outweigh that state.", "The rest of the states lies in shells that aren't named, such as most elements' outer s, or in no orbital, as between the atoms. Most metals' empty p shells aren't projected on, so their neighbours' counts and shares take in part of that weight.", "These states are calculated without spin–orbit coupling, which would split Ir 5d and Rb 4p.", "The remaining notes are on the crystal's structure and ground state.", "In our tests on compounds of Rh, Ir, Pd, Pt or Au with oxygen or a halogen, the gap in r²SCAN was typically 30 to 50% narrower than HSE06's, which may itself be too wide.", "With spin–orbit coupling a gap in r²SCAN is usually too narrow, so it needn't be nearer the real one than the gap without."], "values": {"filled_shells": {"Rb 4p": {"electrons_per_atom": 6.0, "centre_eV": -10.56, "lower_mark_eV": -10.8, "upper_mark_eV": -10.1}, "Ir 5d": {"electrons_per_atom": 7.0, "centre_eV": -1.75, "lower_mark_eV": -6.3, "upper_mark_eV": 0.0}, "F 2p": {"electrons_per_atom": 5.7, "centre_eV": -4.83, "lower_mark_eV": -6.4, "upper_mark_eV": -3.6}}, "shares_within_0.3_eV_of_the_valence_band_top_percent": {"Ir 5d": 77, "F 2p": 21, "the rest": 1}, "shares_within_0.3_eV_of_the_conduction_band_bottom_percent": {"Ir 5d": 68, "F 2p": 24, "the rest": 8}, "shares_of_the_highest_filled_state_percent": {"Ir 5d": 76, "F 2p": 22, "the rest": 1}, "shares_of_the_lowest_empty_state_percent": {"Ir 5d": 67, "F 2p": 22, "the rest": 12}}, "structure": {"cell": {"a": 10.799, "b": 6.222, "c": 6.692, "beta": 122.85}, "sites": [["Rb", "2a", 0, 0, 0], ["Rb", "4i", 0.2358, 0, 0.7284], ["Ir", "2d", 0, 0.5, 0.5], ["F", "4i", 0.2945, 0, 0.2029], ["F", "8j", 0.0537, 0.2738, 0.3437]], "relaxed_in": "r²SCAN", "starting_structure": "a calculated one from the Open Quantum Materials Database"}, "ground_state": {"method": "r²SCAN", "program": "our DFT code", "energy_above_hull_meV_per_atom": 10, "magnetic_order": "none"}, "notes_on_the_results": {"notes": ["The highest energy at which Rb 4p holds most of the states is −10.21 eV, and the next band begins 3.45 eV above that.", "The remaining notes are on the crystal's structure and ground state.", "The crystal's relaxation began in space group P-1 with 10 atoms in the primitive cell, and ended within 0.03 Å of the higher symmetry of space group C2/m."]}, "run_times": {"this_property": ["Our DFT code, r²SCAN single point with density of states (10 atoms, 5×5×5 k-mesh, 1,210-point k-mesh for the density of states): 32 s on 16 vCPUs (Intel Xeon)."]}}